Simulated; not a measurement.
{"formula": "CaAl4O7", "space_group": "C2/c", "property": "elastic stiffness", "method": {"name": "r²SCAN, from the stresses under strains of about 1% with the atoms relaxed, at 0 K", "program": "dft", "known_error": "In our tests of r²SCAN on semiconductors and insulators without moments, the bulk modulus was typically 6% from the measured one (167 crystals), and the shear modulus 4%, mostly too high (57)."}, "notes": ["The constants are the independent ones, in Voigt's notation, with x along a and y in the plane of a and b.", "The first three moduli are a polycrystal's, as Hill's means of Reuss's and Voigt's bounds, and they give the sound speeds and the Debye temperature. The hydrostatic bulk modulus is a single crystal's, in the limit of zero pressure. The minimum conductivity is Cahill's estimate of what vibrations alone would carry in the same solid fully disordered, at high temperature, and isn't the crystal's.", "An elastically stable crystal can still have unstable vibrations.", "The remaining notes are on the crystal's structure and ground state.", "A crystal with this formula and space group has been made, but this one began from another, predicted structure, and needn't have the same arrangement of atoms.", "The gap in r²SCAN is typically 20 to 30% too narrow, by our tests."], "values": {"bulk_modulus_GPa": 124, "shear_modulus_GPa": 58.7, "young_modulus_GPa": 152, "poisson_ratio": 0.3, "elastically_stable": true, "elastic_constants_GPa": {"C11": 246, "C12": 75.4, "C13": 53.3, "C22": 193, "C23": 90.2, "C33": 246, "C44": 64.1, "C55": 56.8, "C66": 37.9, "C15": 16.1, "C25": 5.2, "C35": -9.4, "C46": 13.7}, "density_g_per_cm3": 2.91, "hydrostatic_bulk_modulus_GPa": 124, "bulk_modulus_bounds_GPa": [124, 125], "shear_modulus_bounds_GPa": [54.6, 62.8], "universal_anisotropy_index": 0.76, "bulk_over_shear_modulus": 2.12, "young_moduli_along_x_y_z_GPa": [211, 146, 199], "linear_compressibilities_along_x_y_z_per_TPa": [2.66, 3.07, 2.34], "longitudinal_sound_speed_km_per_s": 8.34, "transverse_sound_speed_km_per_s": 4.49, "mean_sound_speed_km_per_s": 5.01, "debye_temperature_K": 646, "minimum_lattice_thermal_conductivity_W_per_m_K": 1.8}, "measured": ["Measured: Poisson's ratio 0.25 (monoclinic).", "Measured: bulk modulus 123 GPa (single crystal, high-pressure synchrotron single-crystal X-ray diffraction).", "Measured: density 2.9 g/cm³ (specific gravity).", "Measured: density 2.9 g/cm³.", "Measured: density 2.91 g/cm³ (printed as relative density)."], "structure": {"cell": {"a": 12.647, "b": 9.104, "c": 5.207, "beta": 98.29}, "sites": [["Ca", "4e", 0, 0.1456, 0.25], ["Al", "8f", 0.1099, 0.4414, 0.5077], ["Al", "8f", 0.1704, 0.0938, 0.7213], ["O", "4e", 0, 0.4954, 0.25], ["O", "8f", 0.1147, 0.041, -0.0057], ["O", "8f", 0.1167, 0.2557, 0.5839], ["O", "8f", 0.1908, 0.4416, 0.2343]], "relaxed_in": "r²SCAN", "starting_structure": "a calculated one from the Open Quantum Materials Database"}, "ground_state": {"method": "r²SCAN", "program": "dft", "energy_above_hull_meV_per_atom": 52, "magnetic_order": "none"}, "notes_on_the_results": {"notes": ["The remaining notes are on the crystal's structure and ground state.", "Another structure of this formula, a measured one (COD 3500014) in space group C2/c too but with its atoms arranged differently, lies 49 meV per atom below the crystal."]}, "run_times": {"this_property": ["r²SCAN relaxation in a fixed cell for the elastic constants, 9 runs (24 atoms, 75 k-points): from 10 s (2 steps) to 23 s (5 steps) on 16 vCPUs (AMD EPYC), summing to 2.6 min."]}}